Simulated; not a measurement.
{"formula": "AgAsSe2", "space_group": "P4mm", "property": "Bader charges", "method": {"name": "r²SCAN, with Bader's analysis of the density", "program": "our DFT code", "known_error": "In our tests on over 100 crystals, our DFT code's and VASP's mean charges of an element differed by 0.01 e in the median, and by about 0.3 e at most, in perchlorates, where our DFT code's match a calculation with all the electrons."}, "notes": ["Sites are numbered by element in the order of the structure's list, and are given only where an element's atoms differ by 0.05 e or more.", "A Bader charge is not an oxidation state: in a salt it's usually smaller, and in an alloy it also counts how the atoms share the space.", "Our own script averages the atoms' charges, and gives any maximum of the density on a bond between two like atoms of a non-metal or metalloid to those atoms.", "Electrons between the atoms, as in an electride, count as an atom's unless the density has a maximum there.", "The remaining notes are on the crystal's structure and ground state.", "r²SCAN puts Cu's and Ag's filled d levels too high, so such a compound's gap is typically 0.6 to 1.1 eV too narrow, and can close."], "caution": "The crystal's structure or ground state is in some doubt; see the notes after the results.", "structure": {"cell": {"a": 3.843, "c": 6.132}, "sites": [["Ag", "1a", 0, 0, 0], ["As", "1b", 0.5, 0.5, 0.4937], ["Se", "1a", 0, 0, 0.5668], ["Se", "1b", 0.5, 0.5, 0.1118]], "relaxed_in": "r²SCAN", "starting_structure": "a calculated one from the Alexandria database"}, "values": {"mean_charges_e": {"Ag": 0.39, "As": 0.51, "Se": -0.45}, "charges_of_unlike_sites_e": {"Se1": -0.43, "Se2": -0.48}, "mean_basin_volumes_Å3": {"Ag": 20.1, "As": 19.8, "Se": 25.3}}, "ground_state": {"method": "r²SCAN", "program": "our DFT code", "energy_above_hull_meV_per_atom": 43, "magnetic_order": "none"}, "notes_on_the_results": {"notes": ["The remaining notes are on the crystal's structure and ground state.", "The crystal lies 43 meV per atom above another structure of this formula, one built by analogy with a form of AgAsS₂, in space group R-3."]}, "run_times": {"this_property": ["Our DFT code, r²SCAN single point with Bader charges (4 atoms, 2,268 k-points): 28 s on 4 vCPUs (AMD EPYC)."]}}